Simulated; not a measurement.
{"material": "amorphous Mg₀.₇Hf₀.₃O₁.₃ on 4H-SiC", "family": "amorphous insulators on GaN and silicon carbide", "design": {"channel": "4H-SiC", "host": "Mg", "guest": "Hf", "share": 0.3, "nitrogen": 0}, "what": "one periodic stack of amorphous Mg₀.₇Hf₀.₃O₁.₃ and 4H-SiC(0001), with two interfaces", "formula": "Hf14Mg33C120H24O73Si120", "method": "Quenched from the melt with the learned potential PET-MAD, and partly relaxed in r²SCAN with the channel's inner planes held. The barriers use this stack's line-up, HSE06 edges for the channel, and dielectric-dependent PBE0 edges for the vibrating glass. The channel is two mirrored halves, whose backs are capped with hydrogen and face each other across a gap.", "check_against_measurements": {"summary": "Barriers for holes were compared with 18 photoemission values from three groups, mostly of simple oxides on GaN. A change of insulator within one group's values was 0.63 eV off, against 1.03 eV for predicting no change, but among the metal oxides alone it was hardly better than predicting no change. Barriers for electrons failed the same check (1.6 eV off, no better than no change), and oxynitrides, the interface's own dipole and the other properties are unchecked.", "properties": {"barrier for holes": {"bar": "missed, with an error in a change of 0.63 eV, where 0.5 was allowed and predicting no change gives 1.03", "least_change_taken_as_resolved": "0.65 eV"}}, "failed": {"barrier for electrons": "an error in a change of 1.63 eV, against a bar of 0.50 and 1.60 for predicting no change"}}, "known_limit": "Against 12 measured cases on GaN and SiC, ten of this method's conduction edges were within about 0.8 eV, as often high as low. MgO's was about 3 eV too low, and that of an oxide of Al and Ti 1.5 eV too high. So a change in the barrier for electrons between insulators was no better than predicting none.", "caveats": ["By our own rule, a cell is partly crystallised if its cations' strongest Bragg peak is over half a perfect crystal's. Glassy ones have 0.15 to 0.4 of it, and some lie between.", "The hybrid's gaps of these glasses can miss those of real films by about 2 eV either way. Silica's is 9.9 eV against a measured 8.9 (Afanas'ev and Stesmans, 2000), and MgO's barriers on GaN are 2.3 eV for holes and 0.1 for electrons, against a measured 1.2 and 2.8 (Supardan and colleagues, 2019)."], "why_null": "On GaN, this method put the conduction edge about 3 eV too low for MgO, and 1.5 eV too high for an oxide of Al and Ti, so it gives no barrier for electrons for insulators like those.", "quench_ps": 13.8, "partly_crystallised": false, "strongest_bragg_peak_of_the_cations": 0.22, "barriers_ev": {"electrons": null, "holes": 2.112}, "r2scan_gap_at_one_k_point_ev": 2.943, "largest_force_left_ev_angstrom": 0.087, "structure_from_learned_potential": {"lattice_angstrom": [[9.228, 5.328, 0.0], [-9.228, 5.328, 0.0], [0.0, 0.0, 45.752]], "sites_fractional": [["Si", 0.0028, 0.5035, 0.5984], ["Si", 0.1691, 0.8366, 0.599], ["Si", 0.0063, 0.0053, 0.5987], ["Si", 0.1722, 0.3386, 0.5981], ["Si", 0.3357, 0.6692, 0.5992], ["Si", 0.3375, 0.1707, 0.5985], ["Si", 0.5046, 0.5069, 0.5997], ["Si", 0.6731, 0.8365, 0.5977], ["Si", 0.5043, 0.0029, 0.5992], ["Si", 0.6717, 0.3403, 0.5995], ["Si", 0.8377, 0.6714, 0.5994], ["Si", 0.8356, 0.1682, 0.6001], ["C", 0.1692, 0.67, 0.5852], ["C", 0.3373, 0.0021, 0.5857], ["C", 0.1709, 0.1712, 0.5849], ["C", 0.3373, 0.5041, 0.585], ["C", 0.5041, 0.8365, 0.5858], ["C", 0.504, 0.3385, 0.5856], ["C", 0.6716, 0.67, 0.5851], ["C", 0.8383, 0.0047, 0.5854], ["C", 0.6701, 0.1703, 0.5861], ["C", 0.8372, 0.5048, 0.5854], ["C", 0.0032, 0.8369, 0.5853], ["C", 0.0017, 0.3349, 0.5858], ["Si", 0.1669, 0.6672, 0.5439], ["Si", 0.3341, 0.0001, 0.5441], ["Si", 0.1674, 0.1675, 0.5438], ["Si", 0.3341, 0.5006, 0.5439], ["Si", 0.5004, 0.8338, 0.544], ["Si", 0.5006, 0.3345, 0.5442], ["Si", 0.6674, 0.6669, 0.5439], ["Si", 0.8343, 0.0011, 0.5439], ["Si", 0.6672, 0.1672, 0.5443], ["Si", 0.8338, 0.5009, 0.544], ["Si", 0.0003, 0.8336, 0.544], ["Si", 0.9999, 0.3332, 0.5441], ["C", 0.1667, 0.5, 0.5303], ["C", 0.3333, 0.8333, 0.5303], ["C", 0.1667, 1.0, 0.5303], ["C", 0.3333, 0.3333, 0.5303], ["C", 0.5, 0.6667, 0.5303], ["C", 0.5, 0.1667, 0.5303], ["C", 0.6667, 0.5, 0.5303], ["C", 0.8333, 0.8333, 0.5303], ["C", 0.6667, 1.0, 0.5303], ["C", 0.8333, 0.3333, 0.5303], ["C", 0.0, 0.6667, 0.5303], ["C", 0.0, 0.1667, 0.5303], ["Si", 0.1667, 0.5, 0.4889], ["Si", 0.3333, 0.8333, 0.4889], ["Si", 0.1667, 1.0, 0.4889], ["Si", 0.3333, 0.3333, 0.4889], ["Si", 0.5, 0.6667, 0.4889], ["Si", 0.5, 0.1667, 0.4889], ["Si", 0.6667, 0.5, 0.4889], ["Si", 0.8333, 0.8333, 0.4889], ["Si", 0.6667, 1.0, 0.4889], ["Si", 0.8333, 0.3333, 0.4889], ["Si", 0.0, 0.6667, 0.4889], ["Si", 0.0, 0.1667, 0.4889], ["C", 0.1667, 0.6667, 0.4751], ["C", 0.3333, 0.0, 0.4751], ["C", 0.1667, 0.1667, 0.4751], ["C", 0.3333, 0.5, 0.4751], ["C", 0.5, 0.8333, 0.4751], ["C", 0.5, 0.3333, 0.4751], ["C", 0.6667, 0.6667, 0.4751], ["C", 0.8333, 0.0, 0.4751], ["C", 0.6667, 0.1667, 0.4751], ["C", 0.8333, 0.5, 0.4751], ["C", 0.0, 0.8333, 0.4751], ["C", 0.0, 0.3333, 0.4751], ["Si", 0.1667, 0.6667, 0.4339], ["Si", 0.3333, 0.0, 0.4339], ["Si", 0.1667, 0.1667, 0.4339], ["Si", 0.3333, 0.5, 0.4339], ["Si", 0.5, 0.8333, 0.4339], ["Si", 0.5, 0.3333, 0.4339], ["Si", 0.6667, 0.6667, 0.4339], ["Si", 0.8333, 0.0, 0.4339], ["Si", 0.6667, 0.1667, 0.4339], ["Si", 0.8333, 0.5, 0.4339], ["Si", 0.0, 0.8333, 0.4339], ["Si", 0.0, 0.3333, 0.4339], ["C", 1.0, 0.5, 0.4202], ["C", 0.1667, 0.8333, 0.4202], ["C", 0.0, 0.0, 0.4202], ["C", 0.1667, 0.3333, 0.4202], ["C", 0.3333, 0.6667, 0.4202], ["C", 0.3333, 0.1667, 0.4202], ["C", 0.5, 0.5, 0.4202], ["C", 0.6667, 0.8333, 0.4202], ["C", 0.5, 1.0, 0.4202], ["C", 0.6667, 0.3333, 0.4202], ["C", 0.8333, 0.6667, 0.4202], ["C", 0.8333, 0.1667, 0.4202], ["Si", 1.0, 0.5, 0.3788], ["Si", 0.1667, 0.8333, 0.3788], ["Si", 0.0, 0.0, 0.3788], ["Si", 0.1667, 0.3333, 0.3788], ["Si", 0.3333, 0.6667, 0.3788], ["Si", 0.3333, 0.1667, 0.3788], ["Si", 0.5, 0.5, 0.3788], ["Si", 0.6667, 0.8333, 0.3788], ["Si", 0.5, 1.0, 0.3788], ["Si", 0.6667, 0.3333, 0.3788], ["Si", 0.8333, 0.6667, 0.3788], ["Si", 0.8333, 0.1667, 0.3788], ["C", 0.1667, 0.6667, 0.3651], ["C", 0.3333, 0.0, 0.3651], ["C", 0.1667, 0.1667, 0.3651], ["C", 0.3333, 0.5, 0.3651], ["C", 0.5, 0.8333, 0.3651], ["C", 0.5, 0.3333, 0.3651], ["C", 0.6667, 0.6667, 0.3651], ["C", 0.8333, 0.0, 0.3651], ["C", 0.6667, 0.1667, 0.3651], ["C", 0.8333, 0.5, 0.3651], ["C", 0.0, 0.8333, 0.3651], ["C", 0.0, 0.3333, 0.3651], ["H", 0.1667, 0.6667, 0.3417], ["H", 0.3333, 0.0, 0.3417], ["H", 0.1667, 0.1667, 0.3417], ["H", 0.3333, 0.5, 0.3417], ["H", 0.5, 0.8333, 0.3417], ["H", 0.5, 0.3333, 0.3417], ["H", 0.6667, 0.6667, 0.3417], ["H", 0.8333, 0.0, 0.3417], ["H", 0.6667, 0.1667, 0.3417], ["H", 0.8333, 0.5, 0.3417], ["H", 0.0, 0.8333, 0.3417], ["H", 0.0, 0.3333, 0.3417], ["Si", 0.9999, 0.5029, 0.0001], ["Si", 0.1648, 0.8333, 0.9999], ["Si", 0.9969, 0.0006, 0.9974], ["Si", 0.1623, 0.3324, 0.0006], ["Si", 0.332, 0.6676, 0.9998], ["Si", 0.3299, 0.1678, 0.9996], ["Si", 0.4956, 0.501, 0.0008], ["Si", 0.6644, 0.8337, 0.0007], ["Si", 0.5003, 0.0054, 0.9999], ["Si", 0.6635, 0.3379, 0.0004], ["Si", 0.8315, 0.6732, 0.9991], ["Si", 0.8311, 0.1692, 0.0008], ["C", 0.1661, 0.6679, 0.0138], ["C", 0.3322, 0.0016, 0.0132], ["C", 0.1628, 0.1659, 0.0131], ["C", 0.3289, 0.5005, 0.0139], ["C", 0.4977, 0.8363, 0.0132], ["C", 0.4961, 0.3339, 0.014], ["C", 0.6641, 0.6675, 0.0144], ["C", 0.8325, 0.0018, 0.0132], ["C", 0.665, 0.1702, 0.0138], ["C", 0.8329, 0.5046, 0.0128], ["C", 0.9994, 0.8367, 0.0128], ["C", 0.9978, 0.335, 0.014], ["Si", 0.1666, 0.6668, 0.0551], ["Si", 0.3332, 0.0003, 0.0548], ["Si", 0.1657, 0.1661, 0.0547], ["Si", 0.3325, 0.5001, 0.0551], ["Si", 0.4994, 0.8338, 0.0549], ["Si", 0.4992, 0.3332, 0.0551], ["Si", 0.6665, 0.6667, 0.0552], ["Si", 0.8338, 0.0003, 0.0548], ["Si", 0.6662, 0.1671, 0.0552], ["Si", 0.8334, 0.5012, 0.0547], ["Si", 0.9998, 0.8342, 0.0545], ["Si", 0.9998, 0.3337, 0.0552], ["C", 0.1667, 0.5, 0.0687], ["C", 0.3333, 0.8333, 0.0687], ["C", 0.1667, 1.0, 0.0687], ["C", 0.3333, 0.3333, 0.0687], ["C", 0.5, 0.6667, 0.0687], ["C", 0.5, 0.1667, 0.0687], ["C", 0.6667, 0.5, 0.0687], ["C", 0.8333, 0.8333, 0.0687], ["C", 0.6667, 1.0, 0.0687], ["C", 0.8333, 0.3333, 0.0687], ["C", 0.0, 0.6667, 0.0687], ["C", 0.0, 0.1667, 0.0687], ["Si", 0.1667, 0.5, 0.1101], ["Si", 0.3333, 0.8333, 0.1101], ["Si", 0.1667, 1.0, 0.1101], ["Si", 0.3333, 0.3333, 0.1101], ["Si", 0.5, 0.6667, 0.1101], ["Si", 0.5, 0.1667, 0.1101], ["Si", 0.6667, 0.5, 0.1101], ["Si", 0.8333, 0.8333, 0.1101], ["Si", 0.6667, 1.0, 0.1101], ["Si", 0.8333, 0.3333, 0.1101], ["Si", 0.0, 0.6667, 0.1101], ["Si", 0.0, 0.1667, 0.1101], ["C", 0.1667, 0.6667, 0.1239], ["C", 0.3333, 0.0, 0.1239], ["C", 0.1667, 0.1667, 0.1239], ["C", 0.3333, 0.5, 0.1239], ["C", 0.5, 0.8333, 0.1239], ["C", 0.5, 0.3333, 0.1239], ["C", 0.6667, 0.6667, 0.1239], ["C", 0.8333, 0.0, 0.1239], ["C", 0.6667, 0.1667, 0.1239], ["C", 0.8333, 0.5, 0.1239], ["C", 0.0, 0.8333, 0.1239], ["C", 0.0, 0.3333, 0.1239], ["Si", 0.1667, 0.6667, 0.1651], ["Si", 0.3333, 0.0, 0.1651], ["Si", 0.1667, 0.1667, 0.1651], ["Si", 0.3333, 0.5, 0.1651], ["Si", 0.5, 0.8333, 0.1651], ["Si", 0.5, 0.3333, 0.1651], ["Si", 0.6667, 0.6667, 0.1651], ["Si", 0.8333, 0.0, 0.1651], ["Si", 0.6667, 0.1667, 0.1651], ["Si", 0.8333, 0.5, 0.1651], ["Si", 0.0, 0.8333, 0.1651], ["Si", 0.0, 0.3333, 0.1651], ["C", 1.0, 0.5, 0.1787], ["C", 0.1667, 0.8333, 0.1787], ["C", 0.0, 0.0, 0.1787], ["C", 0.1667, 0.3333, 0.1787], ["C", 0.3333, 0.6667, 0.1787], ["C", 0.3333, 0.1667, 0.1787], ["C", 0.5, 0.5, 0.1787], ["C", 0.6667, 0.8333, 0.1787], ["C", 0.5, 1.0, 0.1787], ["C", 0.6667, 0.3333, 0.1787], ["C", 0.8333, 0.6667, 0.1787], ["C", 0.8333, 0.1667, 0.1787], ["Si", 1.0, 0.5, 0.2201], ["Si", 0.1667, 0.8333, 0.2201], ["Si", 0.0, 0.0, 0.2201], ["Si", 0.1667, 0.3333, 0.2201], ["Si", 0.3333, 0.6667, 0.2201], ["Si", 0.3333, 0.1667, 0.2201], ["Si", 0.5, 0.5, 0.2201], ["Si", 0.6667, 0.8333, 0.2201], ["Si", 0.5, 1.0, 0.2201], ["Si", 0.6667, 0.3333, 0.2201], ["Si", 0.8333, 0.6667, 0.2201], ["Si", 0.8333, 0.1667, 0.2201], ["C", 0.1667, 0.6667, 0.2339], ["C", 0.3333, 0.0, 0.2339], ["C", 0.1667, 0.1667, 0.2339], ["C", 0.3333, 0.5, 0.2339], ["C", 0.5, 0.8333, 0.2339], ["C", 0.5, 0.3333, 0.2339], ["C", 0.6667, 0.6667, 0.2339], ["C", 0.8333, 0.0, 0.2339], ["C", 0.6667, 0.1667, 0.2339], ["C", 0.8333, 0.5, 0.2339], ["C", 0.0, 0.8333, 0.2339], ["C", 0.0, 0.3333, 0.2339], ["H", 0.1667, 0.6667, 0.2573], ["H", 0.3333, 0.0, 0.2573], ["H", 0.1667, 0.1667, 0.2573], ["H", 0.3333, 0.5, 0.2573], ["H", 0.5, 0.8333, 0.2573], ["H", 0.5, 0.3333, 0.2573], ["H", 0.6667, 0.6667, 0.2573], ["H", 0.8333, 0.0, 0.2573], ["H", 0.6667, 0.1667, 0.2573], ["H", 0.8333, 0.5, 0.2573], ["H", 0.0, 0.8333, 0.2573], ["H", 0.0, 0.3333, 0.2573], ["O", 0.5257, 0.7611, 0.6827], ["O", 0.8813, 0.381, 0.6871], ["O", 0.0187, 0.6701, 0.9041], ["O", 0.5596, 0.1958, 0.6932], ["O", 0.7731, 0.0447, 0.8511], ["O", 0.0617, 0.2209, 0.686], ["O", 0.4425, 0.9483, 0.8544], ["O", 0.8291, 0.184, 0.9649], ["O", 0.425, 0.4141, 0.8481], ["Mg", 0.9149, 0.7111, 0.8278], ["Hf", 0.4338, 0.589, 0.8255], ["O", 0.0229, 0.0108, 0.6343], ["Mg", 0.1993, 0.4066, 0.8808], ["O", 0.2231, 0.0346, 0.9108], ["O", 0.9428, 0.6109, 0.7451], ["Hf", 0.9778, 0.3286, 0.9353], ["O", 0.3187, 0.1564, 0.9637], ["Mg", 0.6091, 0.5809, 0.8753], ["Mg", 0.3452, 0.5073, 0.6585], ["O", 0.5087, 0.0188, 0.9629], ["O", 0.9743, 0.351, 0.8006], ["O", 0.1266, 0.1627, 0.7943], ["Hf", 0.5347, 0.3472, 0.7126], ["Mg", 0.7519, 0.2365, 0.7155], ["Hf", 0.8517, 0.4254, 0.7716], ["O", 0.3768, 0.1634, 0.8177], ["O", 0.8355, 0.1634, 0.637], ["O", 0.6886, 0.5371, 0.6922], ["O", 0.5872, 0.7295, 0.8551], ["Mg", 0.5067, 0.1838, 0.6533], ["O", 0.9781, 0.6064, 0.8011], ["Hf", 0.1154, 0.5433, 0.8211], ["O", 0.3055, 0.3522, 0.9121], ["Mg", 0.6556, 0.5066, 0.9464], ["Mg", 0.2281, 0.2286, 0.8326], ["O", 0.6567, 0.3421, 0.9646], ["O", 0.1561, 0.3274, 0.9643], ["O", 0.0023, 0.5012, 0.6346], ["Mg", 0.0453, 0.5413, 0.717], ["O", 0.1103, 0.8535, 0.8463], ["O", 0.9921, 1.0, 0.9612], ["O", 0.1762, 0.3431, 0.6344], ["Mg", 0.1672, 0.6695, 0.6561], ["O", 0.1898, 0.5314, 0.6838], ["O", 0.9235, 0.9015, 0.8962], ["Mg", 0.8557, 0.6816, 0.717], ["O", 0.4885, 0.4978, 0.9654], ["O", 0.2668, 0.7693, 0.802], ["O", 0.6744, 0.6274, 0.914], ["Mg", 0.6682, 0.8152, 0.7168], ["O", 0.5101, 0.5285, 0.635], ["Hf", 0.3047, 0.9376, 0.828], ["O", 0.8175, 0.8164, 0.7455], ["O", 0.3373, 0.6661, 0.9634], ["Mg", 0.3015, 0.1544, 0.7769], ["O", 0.3716, 0.2614, 0.7421], ["Mg", 0.0824, 0.8658, 0.8888], ["Mg", 0.714, 0.8779, 0.8259], ["Hf", 0.6374, 0.9528, 0.6622], ["O", 0.663, 0.9026, 0.9122], ["O", 0.7394, 0.5254, 0.8535], ["O", 0.6859, 0.8429, 0.6339], ["O", 0.98, 0.443, 0.8547], ["Mg", 0.1249, 0.7411, 0.7672], ["Mg", 0.6464, 0.6965, 0.7726], ["Mg", 0.9345, 0.0369, 0.7045], ["O", 0.686, 0.3498, 0.7412], ["O", 0.0135, 0.5057, 0.964], ["O", 0.5073, 0.6877, 0.7415], ["O", 0.8199, 0.6823, 0.9636], ["Mg", 0.9086, 0.246, 0.8384], ["O", 0.8357, 0.8323, 0.6866], ["Hf", 0.1766, 0.165, 0.9319], ["Mg", 0.3281, 0.4907, 0.9429], ["Mg", 0.0709, 0.2966, 0.7706], ["O", 0.6962, 0.3197, 0.8023], ["O", 0.0108, 0.6847, 0.6845], ["O", 0.0308, 0.1195, 0.7422], ["Mg", 0.5821, 0.9076, 0.8737], ["O", 0.6598, 0.8334, 0.9653], ["Hf", 0.9897, 0.9653, 0.7734], ["O", 0.3285, 0.6661, 0.6345], ["Hf", 0.0199, 0.8596, 0.6641], ["O", 0.0811, 0.2325, 0.8558], ["Hf", 0.7898, 0.8284, 0.9302], ["O", 0.2646, 0.5102, 0.7946], ["O", 0.1614, 0.8312, 0.6351], ["Mg", 0.6725, 0.1955, 0.944], ["O", 0.007, 0.1843, 0.9144], ["Mg", 0.3267, 0.9925, 0.9411], ["O", 0.676, 0.3465, 0.635], ["O", 0.5483, 0.7691, 0.799], ["Hf", 0.1599, 0.6774, 0.9325], ["Hf", 0.0037, 0.3347, 0.663], ["O", 0.1349, 0.0255, 0.6896], ["O", 0.2733, 0.5706, 0.8511], ["Mg", 0.6726, 0.669, 0.6604], ["Mg", 0.8778, 0.4891, 0.8833], ["O", 0.3443, 0.8378, 0.9188], ["Mg", 0.9272, 0.0687, 0.8787], ["O", 0.5756, 0.5246, 0.799], ["O", 0.5165, 0.0107, 0.6364], ["O", 0.8395, 0.6754, 0.6358], ["Mg", 0.3745, 0.7029, 0.7717], ["O", 0.16, 0.4975, 0.9166], ["O", 0.9452, 0.348, 0.7437], ["O", 0.8135, 0.325, 0.9137], ["O", 0.8571, 0.8418, 0.8067], ["O", 0.1585, 0.9391, 0.773], ["Mg", 0.3586, 0.658, 0.7124], ["Mg", 0.8237, 0.5008, 0.6625], ["Mg", 0.2108, 0.2115, 0.7152], ["O", 0.7415, 0.0357, 0.7003], ["O", 0.2338, 0.6815, 0.7402], ["O", 0.3646, 0.3466, 0.6863], ["Mg", 0.2001, 0.1895, 0.6584], ["Hf", 0.5822, 0.3806, 0.8241], ["O", 0.1715, 0.827, 0.9642], ["Mg", 0.5078, 0.8471, 0.9419], ["O", 0.339, 0.1679, 0.634]]}, "structure_after_r2scan": {"lattice_angstrom": [[9.228, 5.328, 0.0], [-9.228, 5.328, 0.0], [0.0, 0.0, 45.752]], "sites_fractional": [["Si", 0.001, 0.4994, 0.5985], ["Si", 0.1674, 0.8328, 0.5992], ["Si", 0.0046, 0.0012, 0.5988], ["Si", 0.1704, 0.3348, 0.5981], ["Si", 0.3338, 0.666, 0.5992], ["Si", 0.3359, 0.1675, 0.5986], ["Si", 0.5026, 0.5028, 0.5996], ["Si", 0.6715, 0.8329, 0.5977], ["Si", 0.5024, 0.9989, 0.5991], ["Si", 0.6697, 0.3366, 0.5994], ["Si", 0.8358, 0.6673, 0.5992], ["Si", 0.8333, 0.1641, 0.6001], ["C", 0.1676, 0.6667, 0.5853], ["C", 0.3356, 0.9989, 0.5858], ["C", 0.1693, 0.1678, 0.585], ["C", 0.3355, 0.501, 0.585], ["C", 0.5027, 0.8332, 0.5858], ["C", 0.5025, 0.3354, 0.5855], ["C", 0.6699, 0.6667, 0.5851], ["C", 0.8367, 0.001, 0.5855], ["C", 0.6682, 0.167, 0.5861], ["C", 0.8357, 0.5013, 0.5854], ["C", 0.0017, 0.8335, 0.5853], ["C", 0.0003, 0.3317, 0.5859], ["Si", 0.1666, 0.6666, 0.5441], ["Si", 0.3338, 0.9996, 0.5442], ["Si", 0.1672, 0.1669, 0.5439], ["Si", 0.3337, 0.5, 0.544], ["Si", 0.5002, 0.8332, 0.5441], ["Si", 0.5004, 0.3339, 0.5443], ["Si", 0.6672, 0.6663, 0.5439], ["Si", 0.8341, 0.0005, 0.544], ["Si", 0.6668, 0.1666, 0.5444], ["Si", 0.8336, 0.5004, 0.5441], ["Si", 0.0, 0.833, 0.5441], ["Si", 0.9996, 0.3326, 0.5442], ["C", 0.1667, 0.5, 0.5303], ["C", 0.3333, 0.8333, 0.5303], ["C", 0.1667, 1.0, 0.5303], ["C", 0.3333, 0.3333, 0.5303], ["C", 0.5, 0.6667, 0.5303], ["C", 0.5, 0.1667, 0.5303], ["C", 0.6667, 0.5, 0.5303], ["C", 0.8333, 0.8333, 0.5303], ["C", 0.6667, 1.0, 0.5303], ["C", 0.8333, 0.3333, 0.5303], ["C", 0.0, 0.6667, 0.5303], ["C", 0.0, 0.1667, 0.5303], ["Si", 0.1667, 0.5, 0.4889], ["Si", 0.3333, 0.8333, 0.4889], ["Si", 0.1667, 1.0, 0.4889], ["Si", 0.3333, 0.3333, 0.4889], ["Si", 0.5, 0.6667, 0.4889], ["Si", 0.5, 0.1667, 0.4889], ["Si", 0.6667, 0.5, 0.4889], ["Si", 0.8333, 0.8333, 0.4889], ["Si", 0.6667, 1.0, 0.4889], ["Si", 0.8333, 0.3333, 0.4889], ["Si", 0.0, 0.6667, 0.4889], ["Si", 0.0, 0.1667, 0.4889], ["C", 0.1667, 0.6667, 0.4751], ["C", 0.3333, 0.0, 0.4751], ["C", 0.1667, 0.1667, 0.4751], ["C", 0.3333, 0.5, 0.4751], ["C", 0.5, 0.8333, 0.4751], ["C", 0.5, 0.3333, 0.4751], ["C", 0.6667, 0.6667, 0.4751], ["C", 0.8333, 0.0, 0.4751], ["C", 0.6667, 0.1667, 0.4751], ["C", 0.8333, 0.5, 0.4751], ["C", 0.0, 0.8333, 0.4751], ["C", 0.0, 0.3333, 0.4751], ["Si", 0.1667, 0.6667, 0.4339], ["Si", 0.3333, 0.0, 0.4339], ["Si", 0.1667, 0.1667, 0.4339], ["Si", 0.3333, 0.5, 0.4339], ["Si", 0.5, 0.8333, 0.4339], ["Si", 0.5, 0.3333, 0.4339], ["Si", 0.6667, 0.6667, 0.4339], ["Si", 0.8333, 0.0, 0.4339], ["Si", 0.6667, 0.1667, 0.4339], ["Si", 0.8333, 0.5, 0.4339], ["Si", 0.0, 0.8333, 0.4339], ["Si", 0.0, 0.3333, 0.4339], ["C", 1.0, 0.5, 0.4202], ["C", 0.1667, 0.8333, 0.4202], ["C", 0.0, 0.0, 0.4202], ["C", 0.1667, 0.3333, 0.4202], ["C", 0.3333, 0.6667, 0.4202], ["C", 0.3333, 0.1667, 0.4202], ["C", 0.5, 0.5, 0.4202], ["C", 0.6667, 0.8333, 0.4202], ["C", 0.5, 1.0, 0.4202], ["C", 0.6667, 0.3333, 0.4202], ["C", 0.8333, 0.6667, 0.4202], ["C", 0.8333, 0.1667, 0.4202], ["Si", 1.0, 0.5, 0.3788], ["Si", 0.1667, 0.8333, 0.3788], ["Si", 0.0, 0.0, 0.3788], ["Si", 0.1667, 0.3333, 0.3788], ["Si", 0.3333, 0.6667, 0.3788], ["Si", 0.3333, 0.1667, 0.3788], ["Si", 0.5, 0.5, 0.3788], ["Si", 0.6667, 0.8333, 0.3788], ["Si", 0.5, 1.0, 0.3788], ["Si", 0.6667, 0.3333, 0.3788], ["Si", 0.8333, 0.6667, 0.3788], ["Si", 0.8333, 0.1667, 0.3788], ["C", 0.1667, 0.6667, 0.3651], ["C", 0.3333, 0.0, 0.3651], ["C", 0.1667, 0.1667, 0.3651], ["C", 0.3333, 0.5, 0.3651], ["C", 0.5, 0.8333, 0.3651], ["C", 0.5, 0.3333, 0.3651], ["C", 0.6667, 0.6667, 0.3651], ["C", 0.8333, 0.0, 0.3651], ["C", 0.6667, 0.1667, 0.3651], ["C", 0.8333, 0.5, 0.3651], ["C", 0.0, 0.8333, 0.3651], ["C", 0.0, 0.3333, 0.3651], ["H", 0.1667, 0.6667, 0.3417], ["H", 0.3333, 0.0, 0.3417], ["H", 0.1667, 0.1667, 0.3417], ["H", 0.3333, 0.5, 0.3417], ["H", 0.5, 0.8333, 0.3417], ["H", 0.5, 0.3333, 0.3417], ["H", 0.6667, 0.6667, 0.3417], ["H", 0.8333, 0.0, 0.3417], ["H", 0.6667, 0.1667, 0.3417], ["H", 0.8333, 0.5, 0.3417], ["H", 0.0, 0.8333, 0.3417], ["H", 0.0, 0.3333, 0.3417], ["Si", 0.9995, 0.4999, 0.0], ["Si", 0.1638, 0.8297, 0.9998], ["Si", 0.9963, 0.9977, 0.9976], ["Si", 0.1618, 0.3292, 0.0006], ["Si", 0.3314, 0.6643, 0.9997], ["Si", 0.3292, 0.1646, 0.9996], ["Si", 0.4949, 0.4981, 0.0008], ["Si", 0.6639, 0.8311, 0.0008], ["Si", 0.4994, 0.0021, 1.0], ["Si", 0.6627, 0.3342, 0.0005], ["Si", 0.8304, 0.6697, 0.9992], ["Si", 0.8307, 0.1663, 0.0011], ["C", 0.1656, 0.6653, 0.0137], ["C", 0.3313, 0.9987, 0.0131], ["C", 0.1626, 0.1635, 0.0132], ["C", 0.3285, 0.4978, 0.0139], ["C", 0.4972, 0.8335, 0.0132], ["C", 0.4957, 0.3312, 0.014], ["C", 0.6634, 0.665, 0.0143], ["C", 0.832, 0.9993, 0.0132], ["C", 0.6644, 0.1673, 0.0139], ["C", 0.8323, 0.5016, 0.0128], ["C", 0.9988, 0.8336, 0.0127], ["C", 0.9976, 0.3326, 0.014], ["Si", 0.1665, 0.6663, 0.0549], ["Si", 0.333, 0.9997, 0.0547], ["Si", 0.1656, 0.1656, 0.0547], ["Si", 0.3323, 0.4996, 0.0551], ["Si", 0.4992, 0.8333, 0.0548], ["Si", 0.499, 0.3327, 0.055], ["Si", 0.6663, 0.6662, 0.0551], ["Si", 0.8337, 0.9998, 0.0547], ["Si", 0.666, 0.1666, 0.0551], ["Si", 0.8333, 0.5006, 0.0546], ["Si", 0.9997, 0.8335, 0.0544], ["Si", 0.9998, 0.3333, 0.0552], ["C", 0.1667, 0.5, 0.0687], ["C", 0.3333, 0.8333, 0.0687], ["C", 0.1667, 1.0, 0.0687], ["C", 0.3333, 0.3333, 0.0687], ["C", 0.5, 0.6667, 0.0687], ["C", 0.5, 0.1667, 0.0687], ["C", 0.6667, 0.5, 0.0687], ["C", 0.8333, 0.8333, 0.0687], ["C", 0.6667, 1.0, 0.0687], ["C", 0.8333, 0.3333, 0.0687], ["C", 0.0, 0.6667, 0.0687], ["C", 0.0, 0.1667, 0.0687], ["Si", 0.1667, 0.5, 0.1101], ["Si", 0.3333, 0.8333, 0.1101], ["Si", 0.1667, 1.0, 0.1101], ["Si", 0.3333, 0.3333, 0.1101], ["Si", 0.5, 0.6667, 0.1101], ["Si", 0.5, 0.1667, 0.1101], ["Si", 0.6667, 0.5, 0.1101], ["Si", 0.8333, 0.8333, 0.1101], ["Si", 0.6667, 1.0, 0.1101], ["Si", 0.8333, 0.3333, 0.1101], ["Si", 0.0, 0.6667, 0.1101], ["Si", 0.0, 0.1667, 0.1101], ["C", 0.1667, 0.6667, 0.1239], ["C", 0.3333, 0.0, 0.1239], ["C", 0.1667, 0.1667, 0.1239], ["C", 0.3333, 0.5, 0.1239], ["C", 0.5, 0.8333, 0.1239], ["C", 0.5, 0.3333, 0.1239], ["C", 0.6667, 0.6667, 0.1239], ["C", 0.8333, 0.0, 0.1239], ["C", 0.6667, 0.1667, 0.1239], ["C", 0.8333, 0.5, 0.1239], ["C", 0.0, 0.8333, 0.1239], ["C", 0.0, 0.3333, 0.1239], ["Si", 0.1667, 0.6667, 0.1651], ["Si", 0.3333, 0.0, 0.1651], ["Si", 0.1667, 0.1667, 0.1651], ["Si", 0.3333, 0.5, 0.1651], ["Si", 0.5, 0.8333, 0.1651], ["Si", 0.5, 0.3333, 0.1651], ["Si", 0.6667, 0.6667, 0.1651], ["Si", 0.8333, 0.0, 0.1651], ["Si", 0.6667, 0.1667, 0.1651], ["Si", 0.8333, 0.5, 0.1651], ["Si", 0.0, 0.8333, 0.1651], ["Si", 0.0, 0.3333, 0.1651], ["C", 1.0, 0.5, 0.1787], ["C", 0.1667, 0.8333, 0.1787], ["C", 0.0, 0.0, 0.1787], ["C", 0.1667, 0.3333, 0.1787], ["C", 0.3333, 0.6667, 0.1787], ["C", 0.3333, 0.1667, 0.1787], ["C", 0.5, 0.5, 0.1787], ["C", 0.6667, 0.8333, 0.1787], ["C", 0.5, 1.0, 0.1787], ["C", 0.6667, 0.3333, 0.1787], ["C", 0.8333, 0.6667, 0.1787], ["C", 0.8333, 0.1667, 0.1787], ["Si", 1.0, 0.5, 0.2201], ["Si", 0.1667, 0.8333, 0.2201], ["Si", 0.0, 0.0, 0.2201], ["Si", 0.1667, 0.3333, 0.2201], ["Si", 0.3333, 0.6667, 0.2201], ["Si", 0.3333, 0.1667, 0.2201], ["Si", 0.5, 0.5, 0.2201], ["Si", 0.6667, 0.8333, 0.2201], ["Si", 0.5, 1.0, 0.2201], ["Si", 0.6667, 0.3333, 0.2201], ["Si", 0.8333, 0.6667, 0.2201], ["Si", 0.8333, 0.1667, 0.2201], ["C", 0.1667, 0.6667, 0.2339], ["C", 0.3333, 0.0, 0.2339], ["C", 0.1667, 0.1667, 0.2339], ["C", 0.3333, 0.5, 0.2339], ["C", 0.5, 0.8333, 0.2339], ["C", 0.5, 0.3333, 0.2339], ["C", 0.6667, 0.6667, 0.2339], ["C", 0.8333, 0.0, 0.2339], ["C", 0.6667, 0.1667, 0.2339], ["C", 0.8333, 0.5, 0.2339], ["C", 0.0, 0.8333, 0.2339], ["C", 0.0, 0.3333, 0.2339], ["H", 0.1667, 0.6667, 0.2573], ["H", 0.3333, 0.0, 0.2573], ["H", 0.1667, 0.1667, 0.2573], ["H", 0.3333, 0.5, 0.2573], ["H", 0.5, 0.8333, 0.2573], ["H", 0.5, 0.3333, 0.2573], ["H", 0.6667, 0.6667, 0.2573], ["H", 0.8333, 0.0, 0.2573], ["H", 0.6667, 0.1667, 0.2573], ["H", 0.8333, 0.5, 0.2573], ["H", 0.0, 0.8333, 0.2573], ["H", 0.0, 0.3333, 0.2573], ["O", 0.5152, 0.7424, 0.6827], ["O", 0.8758, 0.3689, 0.687], ["O", 0.0169, 0.6577, 0.9038], ["O", 0.5502, 0.1821, 0.6929], ["O", 0.7631, 0.0205, 0.8507], ["O", 0.0536, 0.2084, 0.686], ["O", 0.4333, 0.9254, 0.8539], ["O", 0.8287, 0.1793, 0.9652], ["O", 0.4152, 0.3874, 0.8477], ["Mg", 0.9068, 0.6875, 0.8278], ["Hf", 0.4257, 0.5633, 0.8254], ["O", 0.0199, 0.0037, 0.6345], ["Mg", 0.1866, 0.3852, 0.8811], ["O", 0.2191, 0.0249, 0.9105], ["O", 0.9336, 0.5896, 0.7449], ["Hf", 0.9773, 0.3219, 0.9357], ["O", 0.3161, 0.1505, 0.9636], ["Mg", 0.5973, 0.5552, 0.876], ["Mg", 0.3429, 0.502, 0.6581], ["O", 0.5069, 0.0126, 0.963], ["O", 0.9657, 0.3264, 0.8002], ["O", 0.1159, 0.1375, 0.7946], ["Hf", 0.5265, 0.3325, 0.7127], ["Mg", 0.743, 0.2209, 0.7147], ["Hf", 0.8419, 0.4028, 0.7713], ["O", 0.3686, 0.1389, 0.8172], ["O", 0.832, 0.1568, 0.6368], ["O", 0.6824, 0.5236, 0.6925], ["O", 0.5768, 0.7041, 0.8553], ["Mg", 0.5039, 0.1773, 0.6529], ["O", 0.9703, 0.5829, 0.8011], ["Hf", 0.1071, 0.5177, 0.8208], ["O", 0.3039, 0.3419, 0.912], ["Mg", 0.6523, 0.498, 0.9468], ["Mg", 0.2175, 0.2027, 0.833], ["O", 0.6556, 0.3353, 0.9647], ["O", 0.1545, 0.3214, 0.9643], ["O", 0.9989, 0.4944, 0.6348], ["Mg", 0.0359, 0.5215, 0.7167], ["O", 0.1029, 0.8327, 0.8461], ["O", 0.9921, 0.9961, 0.9614], ["O", 0.1733, 0.3368, 0.6345], ["Mg", 0.163, 0.6612, 0.6564], ["O", 0.1829, 0.5181, 0.6835], ["O", 0.9203, 0.8886, 0.8971], ["Mg", 0.8528, 0.6671, 0.7168], ["O", 0.4867, 0.4924, 0.9655], ["O", 0.2583, 0.746, 0.8017], ["O", 0.6665, 0.6157, 0.9142], ["Mg", 0.6597, 0.7933, 0.7166], ["O", 0.5065, 0.5205, 0.6349], ["Hf", 0.2964, 0.9149, 0.8275], ["O", 0.8091, 0.7964, 0.7454], ["O", 0.3357, 0.6605, 0.9633], ["Mg", 0.2912, 0.1315, 0.7766], ["O", 0.3625, 0.2424, 0.7422], ["Mg", 0.0785, 0.8533, 0.8886], ["Mg", 0.7049, 0.8519, 0.8261], ["Hf", 0.6242, 0.9354, 0.6621], ["O", 0.6608, 0.8925, 0.9118], ["O", 0.7302, 0.5021, 0.8538], ["O", 0.6817, 0.8353, 0.634], ["O", 0.9725, 0.4198, 0.8546], ["Mg", 0.1164, 0.7172, 0.7672], ["Mg", 0.6396, 0.673, 0.7726], ["Mg", 0.924, 0.0247, 0.7042], ["O", 0.675, 0.3307, 0.7417], ["O", 0.0137, 0.5008, 0.9639], ["O", 0.4993, 0.6628, 0.7414], ["O", 0.817, 0.6757, 0.9636], ["Mg", 0.8984, 0.2212, 0.8379], ["O", 0.8289, 0.82, 0.6864], ["Hf", 0.1729, 0.1549, 0.932], ["Mg", 0.3266, 0.4828, 0.9426], ["Mg", 0.0604, 0.2718, 0.7702], ["O", 0.6892, 0.2959, 0.8027], ["O", 0.0058, 0.6745, 0.6845], ["O", 0.0224, 0.0986, 0.7421], ["Mg", 0.5724, 0.8852, 0.8735], ["O", 0.6591, 0.8294, 0.9653], ["Hf", 0.9809, 0.9428, 0.7734], ["O", 0.3259, 0.6619, 0.6346], ["Hf", 0.015, 0.8503, 0.6639], ["O", 0.071, 0.2095, 0.8558], ["Hf", 0.7852, 0.8157, 0.9307], ["O", 0.2571, 0.4851, 0.7945], ["O", 0.158, 0.8239, 0.6353], ["Mg", 0.6718, 0.1882, 0.9442], ["O", 0.0045, 0.1772, 0.9142], ["Mg", 0.3245, 0.9855, 0.9411], ["O", 0.6725, 0.3406, 0.635], ["O", 0.54, 0.7442, 0.7989], ["Hf", 0.1596, 0.6699, 0.9325], ["Hf", 0.9987, 0.3235, 0.6625], ["O", 0.1322, 0.0144, 0.6893], ["O", 0.2652, 0.5466, 0.8508], ["Mg", 0.6687, 0.6567, 0.6601], ["Mg", 0.8755, 0.474, 0.8832], ["O", 0.3434, 0.8312, 0.9186], ["Mg", 0.9146, 0.0509, 0.8798], ["O", 0.5696, 0.5, 0.7988], ["O", 0.512, 0.0024, 0.6364], ["O", 0.8362, 0.6681, 0.6357], ["Mg", 0.3661, 0.6776, 0.7719], ["O", 0.1594, 0.4894, 0.9166], ["O", 0.9326, 0.3234, 0.7435], ["O", 0.8121, 0.3149, 0.9138], ["O", 0.8474, 0.8157, 0.8063], ["O", 0.1479, 0.9151, 0.7722], ["Mg", 0.3485, 0.6319, 0.7128], ["Mg", 0.822, 0.4915, 0.662], ["Mg", 0.203, 0.1951, 0.7152], ["O", 0.7293, 0.0193, 0.7], ["O", 0.2234, 0.6537, 0.7406], ["O", 0.3582, 0.337, 0.6868], ["Mg", 0.1951, 0.1802, 0.6582], ["Hf", 0.5741, 0.3565, 0.8242], ["O", 0.1701, 0.8206, 0.964], ["Mg", 0.5067, 0.8414, 0.942], ["O", 0.3371, 0.1641, 0.6339]]}, "definitions": "The barrier for holes is the channel's valence edge less the insulator's, and that for electrons is the insulator's conduction edge less the channel's. By our own rule, the glass's valence edge passes over one filled level for every 20 anions, which in oxides usually puts it 0.2 to 0.7 eV under the highest, and with nitrogen can put it further. Its conduction edge passes over up to as many empty levels that are spread over fewer than ten atoms.", "run_times": ["r²SCAN and HSE06 on the channel's crystal (8 atoms): 8 s on 16 vCPUs (Intel Xeon).", "melt, quench and vibrations of the glass with PET-MAD, 6 runs (115 atoms): 2,476 to 5,601 s each on 4 vCPUs (AMD EPYC).", "r²SCAN relaxation of the glass in the DFT code, 6 runs (115 atoms): 113 to 581 s each on 16 vCPUs (AMD EPYC, Intel Xeon).", "levels of the glass in the DFT code, once with HSE06 and twice with dielectric-dependent PBE0, 6 runs (115 atoms): 352 to 670 s each on 16 vCPUs (AMD EPYC, Intel Xeon).", "melt and quench of the insulator on the channel with PET-MAD, 10 runs (288 atoms): 747 to 1,734 s each on 16 vCPUs (AMD EPYC, Intel Xeon).", "r²SCAN relaxation of the stack in the DFT code, 10 runs (384 atoms): 267 to 905 s each on 16 vCPUs (Intel Xeon)."]}